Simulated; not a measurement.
{"formula": "VFe3Pt4", "space_group": "Pmma", "property": "electric field gradients and quadrupole couplings", "method": {"name": "r²SCAN", "program": "dft", "known_error": "These runs use the DFT code's usual PAW data, as the ground state did."}, "notes": ["The gradients are for atoms at rest. Vzz is the tensor's principal value of largest size. A coupling is the size of eQVzz/h, for the isotope's tabulated quadrupole moment Q (Stone, IAEA, INDC(NDS)-0833, 2021). A site's number counts its element's sites in the structure's order.", "Spin–orbit coupling is left out, which can move the gradients at and beside Pt. In our tests it moved some heavy elements' by next to nothing, and Bi's in Bi₂Se₃ by over half.", "At V, Fe1, Fe2 and Fe3, a coarser mesh of k-points may change the gradient by up to a quarter, or by 0.04 × 10²¹ V/m² where it is small.", "The gradients are those of the magnetic state, whose order, uneven filling of the orbitals or slight distortion can give a site a gradient or an asymmetry that the structure's symmetry forbids. Where it makes a site's atoms differ, the largest is given. An NQR line leaves out the hyperfine field of that order, which would split it.", "The remaining notes are on the crystal's structure and ground state.", "r²SCAN puts the magnetic metals Cr, Fe and Co too low in energy beside many of their compounds, so one that has been made can seem unstable, most of all where that element is among its competing phases.", "r²SCAN can give a metal moments that are too large, or that the real one lacks, and can choose the wrong order."], "values": {"sites": {"V": {"Vzz_1e21_V_per_m2": -1.86, "asymmetry": 0.19, "isotope": "51V", "quadrupole_coupling_size_MHz": 2.33, "highest_NQR_line_MHz": 0.498}, "Fe1": {"Vzz_1e21_V_per_m2": -2.87, "asymmetry": 0.39}, "Fe2": {"Vzz_1e21_V_per_m2": -2.35, "asymmetry": 0.27}, "Fe3": {"Vzz_1e21_V_per_m2": -2.88, "asymmetry": 0.4}, "Pt1": {"Vzz_1e21_V_per_m2": 10.2, "asymmetry": 0.34, "Vzz_axis": "at 57° to its shortest bond (to Fe)"}, "Pt2": {"Vzz_1e21_V_per_m2": -3.42, "asymmetry": 0.29, "Vzz_axis": "along b (towards a neighbouring Pt)"}}}, "structure": {"cell": {"a": 8.831, "b": 5.44, "c": 4.664}, "sites": [["V", "2a", 0, 0, 0], ["Fe", "2b", 0, 0.5, 0], ["Fe", "2e", 0.25, 0, 0.3434], ["Fe", "2f", 0.25, 0.5, 0.3445], ["Pt", "4h", 0, 0.2503, 0.5], ["Pt", "4k", 0.25, 0.251, 0.8546]], "relaxed_in": "r²SCAN", "starting_structure": "a calculated one from the Alexandria database"}, "ground_state": {"method": "r²SCAN", "program": "dft", "energy_above_hull_meV_per_atom": 27, "magnetic_order": "ferrimagnetic"}, "notes_on_the_results": {"notes": ["By Löwdin's projections in the DFT code, Pt1's d orbitals hold 9.03 electrons, and dxy + dx²−y² − (dxz + dyz)/2 − dz² is −0.01, with z along the axis of Vzz; Pt2's d orbitals hold 9.00 electrons, and dxy + dx²−y² − (dxz + dyz)/2 − dz² is +0.03, with z along the axis of Vzz. These counts move charge from anions to cations, so they compare only between sites with like neighbours, and to about 0.03 electron. A positive imbalance makes Vzz more positive, but uneven p orbitals, which aren't counted, often outweigh it.", "The gradient at Pt1 and Pt2 is what is left of large parts that cancel.", "We haven't compared a gradient at Pt1 and Pt2 with measurement, so the known error doesn't cover it."]}, "run_times": {"this_property": ["r²SCAN single point with electric field gradients (16 atoms, 840 k-points, spin-polarised): 77 s on 16 vCPUs (Intel Xeon).", "r²SCAN single point with electric field gradients on a coarser k-mesh as a check (16 atoms, 392 k-points, spin-polarised): 88 s on 16 vCPUs (Intel Xeon).", "r²SCAN single point (16 atoms, 384 k-points, spin-polarised): 3.6 min on 16 vCPUs (Intel Xeon).", "Together these used 1.7 vCPU-hours."]}}